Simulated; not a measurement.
{"formula": "SrHfO3", "space_group": "I4/mcm", "property": "point defect", "of": {"defect": "Li on Sr's site"}, "method": {"name": "DD-RSH-CAM supercell at one k-point, with the atoms held where r²SCAN left them after a search in PBEsol, and corrected for its size", "program": "VASP 6.6.1, with our DFT code for the band gap and the permittivities, and pydefect 0.10.1 for the correction", "known_error": "Four deep acceptors' levels were 0.4 to 1.2 eV deeper than measured."}, "notes": ["Charges from +1 to −1 were calculated, in a supercell of 60 atoms whose images lie 10.0 Å apart. There, at one mean-value k-point, away from Γ, VASP relaxed eight defect structures with PBEsol, and then, with r²SCAN, the best at each charge that the defect held. A relaxation stops, often at its first step in the second functional, once it is predicted to gain under 4 meV more in the first or 8 meV in the second, and that gain is counted. One that runs out of steps may have up to 50 meV left. The size correction (after Kumagai and Oba) uses a static permittivity of 26 to 38 by axis.", "The remaining notes are on the crystal's structure and ground state.", "A real form can lie above another if it is made at high pressure or temperature. DFT can also misrank two forms, as r²SCAN puts rutile above anatase, and hcp Co above bcc.", "The gap in r²SCAN is typically 20 to 30% too narrow, by our tests.", "With spin–orbit coupling a gap in r²SCAN is usually too narrow, so it needn't be nearer the real one than the gap without."], "caution": "Some of these results are doubtful; see the notes after them.", "structure": {"cell": {"a": 5.742, "c": 8.295}, "sites": [["Sr", "4b", 0, 0.5, 0.25], ["Hf", "4c", 0, 0, 0], ["O", "4a", 0, 0, 0.25], ["O", "8h", 0.1958, 0.6958, 0]], "relaxed_in": "r²SCAN", "starting_structure": "a calculated one from the Materials Project"}, "values": {"host_band_gap_eV": 7.06, "stable_charges": [1, 0, -1], "transition_levels": [{"charges": "+1/0", "above_valence_band_eV": 1.46, "below_conduction_band_eV": 5.59}, {"charges": "0/-1", "above_valence_band_eV": 1.78, "below_conduction_band_eV": 5.28}]}, "ground_state": {"method": "r²SCAN", "program": "our DFT code", "energy_above_hull_meV_per_atom": 7, "magnetic_order": "none"}, "notes_on_the_results": {"notes": ["The perfect crystal gains by a distortion that a defect or a carrier set off in another calculation, so it is probably unstable at 0 K, and these numbers are for the undistorted form.", "VASP then ran DD-RSH-CAM on three of the defect's structures and on the perfect cell, with the atoms held. Those are the states that were stable in r²SCAN or might become so, and the hybrid hasn't tested any other charge. The valence-band top is the perfect cell's highest level, moved by r²SCAN's step from its k-point to the true top, and the gap of 7.1 eV is DD-RSH-CAM's by our DFT code. These values leave out spin–orbit coupling, which narrows the ground state's gap by 0.12 eV. DD-RSH-CAM's share of exact exchange falls from 100% at short range to 24% at long range, which is the inverse of the crystal's electronic permittivity, and is half way between at 0.3 Å. Where a band edge is made of d levels whose shell isn't full, DD-RSH-CAM's gap can be far too wide: by 1 to 3 eV in the monoxides from MnO to NiO (Liu et al., 2020, J. Phys.: Condens. Matter 32, 015502). In our tests it is 0.7 eV too wide in TiO₂, whose shell is empty, and in LiCoO₂, whose cobalt has no moment, it is 6.5 eV where HSE06 gives 4.2.", "As the Fermi level rises through the gap, the defect's charge goes from +1 to 0, then −1. (+1/0) lies 1.46 eV above the valence-band top and 5.59 eV below the conduction-band bottom. (0/−1) lies 1.78 eV above the valence-band top and 5.28 eV below the conduction-band bottom.", "Counting from the valence-band top, the study from r²SCAN's energies, in HSE06's gap of 5.7 eV, has (+1/0) unsettled at 0.35 eV; (0/−1) at 0.95 eV. That puts (0/−1) 4.77 eV below HSE06's conduction-band bottom. That study's energy at a charge of 0 isn't plain r²SCAN's, whose self-interaction tends to spread a carrier. The trapped hole's energy is taken from its orbital, as calculated in the same structure without that carrier.", "At a charge of −1, it has 5 O at 1.95 to 2.93 Å, where Sr had 8 O at 2.61 to 2.87 Å (of which 4 O are now 3.40 to 3.77 Å away), and lies 1.0 Å off the site. At a charge of 0, with one unpaired electron and 77% of the atoms' spin on one O, it has 3 O at 1.93 to 2.25 Å, where Sr had 8 O at 2.61 to 2.87 Å (of which 6 O are now 3.15 to 3.97 Å away), and lies 1.1 Å off the site. At a charge of +1, it has 4 O at 2.03 to 2.74 Å, where Sr had 8 O at 2.61 to 2.87 Å (of which 4 O are now 3.09 to 3.79 Å away), and lies 0.9 Å off the site, and one O atom has moved 1.6 Å off its site.", "At a charge of +1, DD-RSH-CAM leaves a force of 1.5 eV/Å, net of any in the perfect cell, on an atom, so that state might gain up to some tenths of an eV by relaxing. With self-interaction taken out, the study in r²SCAN traps a hole 0.95 eV from the valence-band top, at a charge of 0. Methods can differ by half an eV or more on such a carrier, even on one structure.", "Places off the site weren't searched at a charge of −1, and so small an ion may lie lower at one. This Li has no valence electron left to give once the defect's charge is −1, so at +1 the further holes are on the host's atoms, some of which may have formed a new bond. Only the nearest neighbours are listed, so longer bonds may be left out.", "In the study in r²SCAN, the last hole at a charge of +1 is bound hardly more deeply, if at all, than one that traps itself in the perfect crystal, which gains 0.49 eV with its self-interaction avoided. So it may belong or pass to the host, and that charge may not be stable.", "The remaining notes are on the crystal's structure and ground state.", "The crystal lies 7 meV per atom above another structure of this formula, one from the Materials Project in space group Pnma."]}, "run_times": {"this_property": ["Our DFT code, r²SCAN DFPT permittivity and Born charges with their ground state (10 atoms, 75 k-points, further k-points of its own for the field's response): 13 s on 4 vCPUs (AMD EPYC).", "Our DFT code, RPA@r²SCAN dielectric matrix at one q-point with its ground state (10 atoms, 4 k-points, 1,228 empty bands, 150 eV screening cutoff): 16 s on 16 vCPUs (AMD EPYC).", "Our DFT code, DD-RSH-CAM single point (10 atoms, 75 k-points): 30 s on 16 vCPUs (AMD EPYC).", "Our DFT code, DD-RSH-CAM's screened stand-in single point with band energies (10 atoms, 75 k-points, bands at 2 k-points): 41 s on 16 vCPUs (AMD EPYC).", "Our DFT code, HSE06 single point with band energies (10 atoms, 75 k-points, bands at 2 k-points): 29 s on 16 vCPUs (AMD EPYC).", "Our DFT code, r²SCAN single point with band energies (10 atoms, 5×5×5 k-mesh, bands at 4 k-points): 9 s on 4 vCPUs (AMD EPYC).", "Our DFT code, r²SCAN DFPT Γ-point phonons, permittivity and Born charges with their ground state (10 atoms, 75 k-points, further k-points of its own for the field's response): 50 s on 4 vCPUs (Intel Xeon 6975P-C).", "pydefect, finite-size charge corrections, 20 runs: 1 to 5 s each on 4 vCPUs, summing to 50 s.", "Its runs, timed or not, include those on the perfect crystal, and the semilocal search for the defect's structures."]}}